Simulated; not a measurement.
{"formula": "Y3TeSe2", "space_group": "P-3m1", "property": "orbital make-up of the electronic states", "method": {"name": "r²SCAN+rVV10, with Löwdin's projections of the states", "program": "our DFT code", "known_error": "In our tests on 61 crystals, our DFT code and VASP agreed within 0.05 eV on a centre and 1 point on a share nine times in ten, but another choice of orbitals often changes a share by 10 to 60% of itself, and typically moves a centre by 0.1 eV, or by 0.3 for an early metal's d and 0.7 for a metal's p."}, "notes": ["Our DFT code projects the states on free atoms' orbitals, made orthogonal by Löwdin's method, and our own script averages over energy, so counts and shares are approximate.", "A shell's centre is the mean energy of the middle 80% of its filled states, over all its element's atoms, and its marks are the means around their 10% and 90% points. Its count includes its share of the bonds, so a formally empty shell has one too.", "Energies are from the Fermi level, and states are counted down to −17 eV. A shell may have gaps between its marks, so its centre is a mean and needn't be a level. Weight in a distant band can pull a mark far out, and the centre too.", "Densities of states are of both spins, and are converged to about 5%, except beside narrow peaks and in dips. Those at the Fermi level are averaged over about 0.1 eV, so beside a steep edge they take in its tail.", "The rest of the states lies in shells that aren't named, such as most elements' outer s, or in no orbital, as between the atoms. Most metals' empty p shells aren't projected on, so their neighbours' counts and shares take in part of that weight.", "The d shell of Y is wide enough to take in part of the neighbours' states, so its weight in the filled states and at the Fermi level can be too high.", "These states are calculated without spin–orbit coupling, which would split Se 4p and Te 5p."], "values": {"filled_shells": {"Y 4d": {"electrons_per_atom": 2.2, "centre_eV": null, "lower_mark_eV": null, "upper_mark_eV": -0.3}, "Te 5s": {"electrons_per_atom": 1.6, "centre_eV": -12.94, "lower_mark_eV": -13.2, "upper_mark_eV": -12.5}, "Te 5p": {"electrons_per_atom": 4.5, "centre_eV": -4.55, "lower_mark_eV": -6.0, "upper_mark_eV": -3.4}, "Se 4p": {"electrons_per_atom": 4.6, "centre_eV": -5.35, "lower_mark_eV": -6.4, "upper_mark_eV": -4.4}}, "states_at_the_fermi_level_per_eV_per_atom": 0.51, "mean_states_per_eV_per_atom_in_ranges_from_the_fermi_level": {"−1.5 to 0 eV": 0.3, "−0.3 to 0 eV": 0.51, "0 to 0.3 eV": 0.53, "0 to 1.5 eV": 0.74}, "shares_at_the_fermi_level_percent": {"Y 4d": 83, "Se 4p": 5, "Te 5p": 3, "the rest": 9}, "states_at_the_fermi_level_per_eV_per_atom_of_its_element": {"Y 4d": 0.85, "Te 5s": 0.01, "Te 5p": 0.081, "Se 4p": 0.08}}, "structure": {"cell": {"a": 4.156, "c": 10.161}, "sites": [["Y", "1a", 0, 0, 0], ["Y", "2d", "1/3", "2/3", 0.3088], ["Te", "1b", 0, 0, 0.5], ["Se", "2d", "1/3", "2/3", 0.8426]], "relaxed_in": "r²SCAN+rVV10", "starting_structure": "a calculated one from the Open Quantum Materials Database"}, "ground_state": {"method": "r²SCAN+rVV10", "program": "our DFT code", "energy_above_hull_meV_per_atom": 45, "magnetic_order": "none"}, "notes_on_the_results": {"notes": ["Part of Y 4d lies far down, among the s bands, which pull its lower mark down to −10.3 eV, and can pull its centre too, which comes out at −3.64 eV, so neither is given as a value.", "Within 1.5 eV of the Fermi level the density of states, per eV and atom and averaged over about 0.1 eV, is highest (1.01) at the upper end of that range. Within 1.5 eV of the Fermi level it is lowest (0.16) at the lower end of that range."]}, "run_times": {"this_property": ["Our DFT code, r²SCAN+rVV10 single point with density of states (6 atoms, 400 k-points, 2,268-point k-mesh for the density of states): 13 s on 16 vCPUs (AMD EPYC)."]}}